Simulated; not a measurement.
{"formula": "LaRh2Cu4", "space_group": "I4/mmm", "property": "optical response and colour of a metal", "method": {"name": "r²SCAN", "program": "dft", "known_error": "In our tests on 21 metals, its reflectance near 633 nm missed the measured one by 4 percentage points in the median, but by 19 to 28 in copper, TiN and AuAl₂, and in an earlier test by 38 in VN."}, "notes": ["The spectrum is that of independent particles, without local fields or spin–orbit coupling. The free electrons' damping isn't calculated, but taken as 0.1 eV. The transitions between bands are smeared by 0.1 eV, and their lifetimes, which would smooth peaks and dips, are left out.", "A reflectance is a flat surface's at normal incidence, and the colour is that of its mirror reflection in daylight. They and ε are means over polarisations. The film is free-standing and has that mean ε, and the sunlight is AM1.5G. The sphere is far smaller than the wavelength, and a value for a range is a mean over photon energy.", "r²SCAN puts the filled d bands of Cu too high, so any transitions from them begin too low, in a true metal by some tenths of an eV. These are the figures of the magnetic order that is given, and can change much with that order. The plasma energy and colour can be far off if the moments are false. r²SCAN misplaces the f levels of La, so the transitions from or to them are unreliable.", "The lowest plasmon is taken as the first energy at which ε₁ rises through zero with an ε₂ under 2, or under 5 if that zero is sharp. The strongest peak of energy loss can lie far higher. Over 8 eV ε₁ often grazes zero, so the plasmon can be many eV wide, and another zero could have counted. Its energy hasn't been tested against measurement.", "The remaining notes are on the crystal's structure and ground state.", "r²SCAN can give a metal moments that are too large, or that the real one lacks, and can choose the wrong order."], "caution": "The crystal's structure or ground state is in some doubt; see the notes after the results.", "values": {"unscreened_plasma_energy_of_free_electrons_eV": 3.36, "polarisation_of_plasmon_and_onset": "none, as they are those of the mean ε", "lowest_plasmon_eV": 10.29, "interband_onset_eV": null, "reflectance_percent": {"450 nm": 50, "550 nm": 54, "633 nm": 57, "650 nm": 57}, "permittivity_at_633_nm": {"ε1": -4.0, "ε2": 20}, "interband_ε2": {"0.5 eV": 78, "0.75 eV": 66, "1 eV": 51, "1.25 eV": 36, "1.5 eV": 26, "2 eV": 19, "3 eV": 13, "5 eV": 6.8}, "plasmonic_quality_−ε1/ε2_at_633_nm": 0.2, "colour_CIELAB": {"L*": 79, "a*": 2, "b*": 5, "C*": 5}, "sunlight_absorbed_by_an_opaque_piece_percent": 39, "daylight_through_a_10_nm_film_percent": 27, "width_of_hyperbolic_range_eV": 0.0, "absorption_of_a_small_sphere_in_water_um2_per_um3": {"400 to 700 nm": 17, "700 to 1350 nm": 4.8}, "mean_interband_ε2_from_800_to_2500_nm": 50}, "structure": {"cell": {"a": 6.436, "c": 5.138}, "sites": [["La", "2a", 0, 0, 0], ["Rh", "4d", 0, 0.5, 0.25], ["Cu", "8h", 0.3087, 0.3087, 0]], "relaxed_in": "r²SCAN", "starting_structure": "a calculated one from the Alexandria database"}, "ground_state": {"method": "r²SCAN", "program": "dft", "energy_above_hull_meV_per_atom": 111, "magnetic_order": "ferromagnetic"}, "notes_on_the_results": {"notes": ["The free electrons' plasma energy is 3.36 eV (3.4 across c and 3.3 along c). With the transitions between bands, the lowest plasmon lies at 10.29 eV, where the mean ε₁ rises through zero and ε₂, with the free electrons' part, is 2.0.", "The mean ε₂ of the transitions between bands is already over 1 at 0.3 eV, the lowest energy that is looked at, so no onset is given. A clear window, in which it stays under 1 just above the plasmon, is looked for only where the plasmon lies under 5 eV.", "At 633 nm, depending on the polarisation, it reflects 54% across c and 63% along c, a contrast of 10 points by the unrounded values.", "The absorption of a small sphere of it in water has no strong, clear peak between 0.5 and 5 eV, but rises to 77 μm² per μm³ by 5 eV. The sphere's plasmon needs ε₁ near −3.5 and a small ε₂.", "From 2.68 eV to 3.12 eV, ε₁ is negative for one polarisation and positive for another, and that is the widest of several such stretches. But to count as hyperbolic it has to be larger in size than ε₂ in both, and no such range is 0.05 eV wide. Within that stretch it comes nearest at 2.84 eV, where ε is 0.56 + 14i across c and −4.3 + 15i along c.", "The remaining notes are on the crystal's structure and ground state.", "The ground state leaves out spin–orbit coupling, which is strong on Rh, and can change or remove the moments, and with them the order and any gap."]}, "run_times": {"this_property": ["r²SCAN single point with independent-particle optics (7 atoms, 864 k-points, 432-point k-mesh for the optics, 117 bands, k·p interpolation between the k-points, spin-polarised): 4.3 min on 4 vCPUs (Intel Xeon)."]}}